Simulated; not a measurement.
{"formula": "CaMgF4", "space_group": "C2/c", "property": "phonon spectrum", "method": {"name": "harmonic phonons by finite displacements in r²SCAN", "program": "The DFT code for the forces and phonopy 4.13 for the interpolation, with our own scripts for the force constants and sums", "known_error": "In our tests of r²SCAN on insulators without moments, the highest optical frequency at Γ, without any longitudinal shift, was typically 1.3% from the measured one (91 crystals) and the entropy at 298 K 1.2% (62), with nine in ten within about 6 and 4%, but one soft polar mode was 30% too low."}, "notes": ["The force constants are from frozen waves at 6 distinct wavevectors, on a superlattice that is at least 10 Å across.", "The LO–TO splitting is from Born charges and ε∞ found by perturbation theory with r²SCAN.", "The optical frequencies at Γ are without the shift of the longitudinal modes.", "The sums over the modes are given whether or not the crystal survives to each temperature, and leave out anharmonicity and thermal expansion.", "An instability between the calculated wavevectors could be missed, as could a weak one to a uniform strain.", "The Debye temperature is that of a Debye spectrum with the same mean frequency, and can lie far from the usual one, which rests on the sound waves.", "The dispersion's lines are in the reciprocal axes of the conventional cell, and run from Γ up to the wave that doubles the primitive cell. A point with * is interpolated, which is least sure for the lowest branches, and can make a real mode imaginary. At ζ = 0 the longitudinal modes have their shift for that direction.", "Wavevectors q are in the reciprocal axes of the conventional cell. After ≡ comes the shortest equivalent one.", "The remaining notes are on the crystal's structure and ground state.", "The gap of a halide in r²SCAN is typically 25 to 35% too narrow, by our tests."], "caution": "The crystal's structure or ground state is in some doubt; see the notes after the results.", "structure": {"cell": {"a": 6.907, "b": 10.84, "c": 5.081, "beta": 129.5}, "sites": [["Ca", "4e", 0, 0.1375, 0.25], ["Mg", "4e", 0, 0.5882, 0.25], ["F", "8f", 0.1494, 0.2907, 0.6493], ["F", "8f", 0.238, 0.4711, 0.2339]], "relaxed_in": "r²SCAN", "starting_structure": "a calculated one from the Alexandria database"}, "values": {"has_imaginary_modes": false, "highest_frequency_cm-1": 583, "optical_frequencies_at_gamma_cm-1": [126, 152, 156, 159, 164, 170, 183, 198, 211, 224, 237, 243, 245, 256, 271, 294, 305, 308, 310, 323, 335, 346, 353, 372, 393, 400, 403, 423, 437, 450, 454, 485, 499], "highest_longitudinal_frequency_at_gamma_cm-1": 583, "frequencies_at_zone_boundary_cm-1": {"q = (1, 0, 0) ≡ (0, 1, 0)": [85, 98, 105, 110, 121, 147, 163, 180, 191, 193, 196, 209, 213, 224, 226, 237, 256, 266, 266, 278, 295, 320, 330, 339, 348, 374, 387, 408, 413, 414, 433, 446, 478, 481, 523, 540], "q = (1/2, 1/2, 1/2)": [93, 115, 116, 146, 156, 167, 168, 175, 179, 193, 203, 222, 241, 246, 249, 261, 268, 276, 281, 281, 292, 295, 310, 334, 356, 363, 374, 388, 404, 411, 424, 430, 453, 479, 507, 559], "q = (1/2, 1/2, 0)": [105, 105, 120, 132, 141, 153, 165, 184, 186, 198, 208, 213, 226, 243, 251, 261, 262, 266, 269, 270, 286, 307, 319, 333, 355, 358, 372, 375, 413, 428, 448, 451, 457, 485, 506, 538], "q = (1, 0, 1/2)": [114, 114, 127, 127, 146, 146, 177, 177, 194, 194, 206, 206, 224, 224, 247, 247, 270, 270, 281, 281, 325, 325, 346, 346, 366, 366, 372, 372, 402, 402, 430, 430, 461, 461, 518, 518], "q = (0, 0, 1/2)": [118, 118, 122, 122, 160, 160, 174, 174, 182, 182, 218, 218, 243, 243, 247, 247, 267, 267, 285, 285, 314, 314, 346, 346, 351, 351, 383, 383, 403, 403, 433, 433, 477, 477, 498, 498]}, "dispersion_cm-1": {"(ζ, 0, 0)": {"ζ = 0": [0, 0, 0, 148, 152, 156, 159, 164, 175, 183, 198, 211, 224, 237, 243, 245, 256, 277, 294, 305, 308, 314, 335, 346, 353, 362, 372, 393, 403, 423, 437, 448, 450, 485, 499, 555], "ζ = 1/2*": [99, 103, 123, 138, 147, 147, 165, 183, 189, 198, 209, 211, 224, 239, 253, 255, 257, 269, 269, 283, 295, 295, 313, 340, 346, 360, 367, 391, 400, 427, 442, 456, 466, 491, 502, 534], "ζ = 1": [85, 98, 105, 110, 121, 147, 163, 180, 191, 193, 196, 209, 213, 224, 226, 237, 256, 266, 266, 278, 295, 320, 330, 339, 348, 374, 387, 408, 413, 414, 433, 446, 478, 481, 523, 540]}, "(0, ζ, 0)": {"ζ = 0": [0, 0, 0, 126, 152, 156, 159, 170, 172, 183, 209, 211, 224, 243, 245, 256, 258, 271, 294, 305, 308, 310, 323, 346, 353, 372, 387, 400, 402, 403, 426, 437, 454, 485, 499, 561], "ζ = 1/2*": [51, 57, 91, 117, 145, 151, 158, 159, 180, 190, 207, 212, 222, 236, 240, 247, 252, 260, 284, 287, 299, 323, 338, 343, 344, 365, 387, 402, 407, 414, 434, 437, 465, 485, 508, 554], "ζ = 1": [85, 98, 105, 110, 121, 147, 163, 180, 191, 193, 196, 209, 213, 224, 226, 237, 256, 266, 266, 278, 295, 320, 330, 339, 348, 374, 387, 408, 413, 414, 433, 446, 478, 481, 523, 540]}, "(0, 0, ζ)": {"ζ = 0": [0, 0, 0, 137, 152, 156, 159, 164, 182, 183, 198, 211, 224, 237, 245, 245, 256, 292, 294, 305, 308, 310, 335, 343, 346, 353, 372, 393, 403, 423, 437, 439, 450, 485, 499, 564], "ζ = 1/4*": [73, 77, 117, 141, 149, 163, 168, 173, 184, 200, 210, 214, 226, 231, 241, 245, 254, 277, 285, 307, 311, 318, 323, 346, 350, 359, 362, 378, 406, 417, 436, 444, 457, 484, 493, 543], "ζ = 1/2": [118, 118, 122, 122, 160, 160, 174, 174, 182, 182, 218, 218, 243, 243, 247, 247, 267, 267, 285, 285, 314, 314, 346, 346, 351, 351, 383, 383, 403, 403, 433, 433, 477, 477, 498, 498]}}, "density_of_states": {"bin_width_cm-1": 40, "percent_of_modes": [0, 1, 5, 10, 11, 11, 13, 9, 10, 7, 8, 6, 4, 2, 0]}, "mean_frequency_cm-1": 288, "mean_frequency_by_element_cm-1": {"Ca": 236, "Mg": 336, "F": 289}, "debye_temperature_of_the_mean_frequency_K": 553, "widest_gap_cm-1": 0, "zero_point_energy_meV_per_atom": 53.6, "vibrational_free_energy_meV_per_atom": {"50 K": 53, "100 K": 52, "200 K": 43, "298 K": 25, "600 K": -69, "1000 K": -251}, "vibrational_entropy_J_per_K_mol_atoms": {"50 K": 0.8, "100 K": 4.5, "200 K": 13.7, "298 K": 21.4, "600 K": 37.2, "1000 K": 49.6}, "isochoric_heat_capacity_J_per_K_mol_atoms": {"50 K": 2.4, "100 K": 8.8, "200 K": 17.5, "298 K": 20.9, "600 K": 23.8, "1000 K": 24.5}, "isochoric_specific_heat_at_298_K_J_per_g_K": 0.895, "mean_on_site_force_constant_N_per_m": {"Ca": 154, "Mg": 187, "F": 109}, "rms_displacement_along_one_axis_at_298_K_Å": {"Ca": 0.081, "Mg": 0.083, "F": 0.099}, "rms_displacement_along_one_axis_at_0_K_Å": {"Ca": 0.047, "Mg": 0.051, "F": 0.062}, "rms_displacement_by_axis_at_298_K_Å": {"Ca": {"a": 0.083, "b": 0.081, "c": 0.085}, "Mg": {"a": 0.079, "b": 0.088, "c": 0.075}, "F": {"a": 0.096, "b": 0.099, "c": 0.1}}}, "ground_state": {"method": "r²SCAN", "program": "dft", "energy_above_hull_meV_per_atom": 36, "magnetic_order": "none"}, "notes_on_the_results": {"notes": ["The zone's boundary is listed only where a wave doubles the cell. The softest mode there has 57% of its kinetic energy on F and 33% on Ca. F moves furthest.", "The spectrum has no gap wider than 6 cm⁻¹.", "The remaining notes are on the crystal's structure and ground state.", "Learned potentials relaxed some other structures of this formula and put them higher, and DFT didn't calculate them, so one may still be lower."]}, "run_times": {"this_property": ["r²SCAN single point, 21 runs (12 atoms, 96 k-points): 13 to 18 s each on 4 vCPUs (AMD EPYC), summing to 5.3 min.", "r²SCAN single point, 64 runs (24 atoms, 48 k-points): 7 to 15 s each on 16 vCPUs (AMD EPYC), summing to 11 min.", "r²SCAN DFPT permittivity and Born charges with their ground state (12 atoms, 75 k-points, further k-points of its own for the field's response): 83 s on 4 vCPUs (AMD EPYC 7R43).", "phonopy, phonon spectrum and thermal properties from given force constants (12 atoms): 6 s on 4 vCPUs (AMD EPYC).", "phonopy, phonon density of states from given force constants (12 atoms): 4 s on 4 vCPUs (AMD EPYC).", "phonopy, phonon dispersion from given force constants (12 atoms): 2 s on 4 vCPUs (AMD EPYC).", "Together these used 3.4 vCPU-hours."]}}